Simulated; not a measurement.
{"formula": "Sc4Pt3Zn", "space_group": "R-3m", "property": "surface energy and work function", "of": {"face": "(1 0 -1 1)", "terminations": ["Zn, with Sc at 0.50 Å beneath it as cut", "Sc, with Pt at 0.51 Å, Sc at 0.99 Å, Pt at 1.48 Å, Sc at 1.97 Å and Pt at 2.45 Å beneath it as cut"]}, "method": {"name": "r²SCAN on a slab", "program": "dft", "known_error": "In our r²SCAN tests, work functions were 0.2 eV too low on average and up to 0.7 (37 faces of 16 crystals), and five elements' mean surface energies within 21% of measurement; compounds' are untested."}, "notes": ["The surface stress is rough: in our test on one face of a metal, it went from 0.8 to 1.9 N/m with the mesh and the thickness.", "The cut breaks 22.2 Sc–Pt (2.80 to 2.91 Å), 13.9 Sc–Sc (3.25 to 3.35 Å), 11.1 Sc–Zn (2.87 to 2.90 Å), 8.3 Pt–Zn (3.23 Å) and 5.6 Pt–Pt (3.37 Å) bonds per nm², for the two new faces together.", "The slab's two sides differ, so its energy and stress are their means, and any pair of numbers is in the order of the terminations.", "The slab is bare and stoichiometric. A learned potential (PET-OMat) chose its cut and starting positions, from which r²SCAN relaxed it, with its middle held. A reconstruction may have been missed, and no other thickness was tried.", "The values leave out spin–orbit coupling."], "values": {"mean_surface_energy_J_per_m2": 1.5, "work_function_eV": [3.67, 3.28], "mean_tensile_surface_stress_averaged_over_directions_N_per_m": 1.4, "outer_atoms_move_out_from_slab_middle_A": [{"Zn": 0.04}, {"Sc": -0.14}]}, "structure": {"cell": {"a": 4.652, "c": 22.886}, "sites": [["Sc", "6c", 0, 0, 0.123], ["Sc", "6c", 0, 0, 0.3732], ["Pt", "3a", 0, 0, 0], ["Pt", "6c", 0, 0, 0.2447], ["Zn", "3b", 0, 0, 0.5]], "relaxed_in": "r²SCAN", "starting_structure": "a calculated one from the Alexandria database", "slab": {"atoms": 24, "thickness_A": 11.9, "surface_cell": {"a": 4.65, "b": 8.09, "gamma": 106.7}}}, "ground_state": {"method": "r²SCAN", "program": "dft", "energy_above_hull_meV_per_atom": 8, "magnetic_order": "none"}, "notes_on_the_results": {"notes": ["Another cut of this face gives 1.37 J/m²."]}, "run_times": {"this_property": ["The learned potential PET-OMat, first guess at the structure, which DFT may not use (8 atoms): 7 s on 4 vCPUs (Intel Xeon).", "The learned potential PET-OMat, screening and relaxations of candidate slabs, 3 runs (at most 112 atoms): from 41 s (1 face) to 2.4 min (15 faces) on 16 vCPUs, summing to 4.0 min.", "r²SCAN relaxation in a fixed cell, 5 runs (cell with vacuum): from 15 s (16 atoms, 64 k-points, 6 steps) to 95 s (48 atoms, 20 k-points, 5 steps) on 16 vCPUs, summing to 4.4 min.", "r²SCAN single point, 5 runs: from 44 s (16 atoms, 144 k-points, cell with vacuum) to 3.7 min (40 atoms, 49 k-points, cell with vacuum) on 4 vCPUs (Intel Xeon), summing to 9.9 min.", "r²SCAN single point, 5 runs: from 38 s (32 atoms, 84 k-points, cell with vacuum) to 2.4 min (16 atoms, 756 k-points) on 16 vCPUs, summing to 5.9 min.", "Together these used 4.5 vCPU-hours.", "These runs were for 5 cuts of its faces together."]}}